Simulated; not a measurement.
{"title": "Selective deposition: H₂ [hydrogen] on what Ru(acac)₂(CO)₂ [bis(acetylacetonato)dicarbonylruthenium] leaves on amorphous WO₃ with 4.1 OH per nm² (a model of tungsten's native oxide)", "notation": "A star marks what is bound to the surface. acac is acetylacetonato and CO is carbonyl. Where an atom is called the face's, it may be the fragment's.", "series": [{"series": "Selective deposition: H₂ [hydrogen] on what Ru(acac)₂(CO)₂ [bis(acetylacetonato)dicarbonylruthenium] leaves on each surface", "what_changes": "the surface"}, {"series": "Selective deposition: H₂ [hydrogen] on what each precursor leaves on amorphous WO₃ with 4.1 OH per nm² (a model of tungsten's native oxide)", "what_changes": "the precursor"}, {"series": "Selective deposition: each co-reactant on what Ru(acac)₂(CO)₂ [bis(acetylacetonato)dicarbonylruthenium] leaves on amorphous WO₃ with 4.1 OH per nm² (a model of tungsten's native oxide)", "what_changes": "the co-reactant"}], "method": {"slab": "The slab is a free film of fixed area, which a learned potential quenched from the melt, gave three split water molecules on top, and annealed. r²SCAN+rVV10 then relaxed it, and found no lower form in three anneals of 2 ps from 700 K. Its lower part is held, and its back is bare. It carries the product of the fastest first reaction that was found, O–H* + Ru(acac)₂(CO)₂ → O–Ru(acac)(CO)₂* + Hacac. For this record DFT relaxed all but the 41 held atoms of the slab's 123 (RuW₂₄C₇H₁₂O₇₉), in a periodic cell of 13.00 by 13.00 Å at 120° (1.46 nm²) that is 30 Å high.", "dft": "Plane-wave PAW DFT in our DFT code, with a cutoff of 540 eV (around which the plane waves fade out), the Γ point alone, Gaussian smearing of 0.01 eV and a dipole correction. Each gas is one molecule in a box, at the same cutoff. Structures were converged on r²SCAN+rVV10's own forces, to 0.03 eV/Å unless a doubt says otherwise, by our optimiser, in which a learned potential only chooses the next point. Each energy is then a single point with a search for lower electronic states, magnetic ones included. The values in HSE06-D3(BJ), optB88-vdW, rev-vdW-DF2 and ωB97M-V are such single points on r²SCAN+rVV10's structures, and not those methods' own minima or saddles. VASP 6.6.1 repeated r²SCAN+rVV10's single points, with its own PAW datasets and a cutoff of 600 eV.", "search_for_poses": "The bound state is the lowest unreacted one that the searches for reactions met, so only places near the reacting sites were tried.", "search_for_reactions": "The sorts of reaction were chosen by rule, from the molecule's groups and the face's sites. Each was searched with the potential PET-MAD (PET-MAD-S 1.6, learned from r²SCAN without spin), with D3(BJ) added, from many docked starts at a few sites of each kind, by climbing from half-made bonds and by driving them. A second search with a learned potential proposed further paths. DFT followed the likeliest paths of the likeliest sorts, going by their tops and by how firmly their products are held. A product is its own path's, and a lower one may lie at another site. A saddle has a negative curvature in DFT, and was followed down on both sides. No barrier was searched for between the gas, the bound state and a path's own start. A lower path, or another reaction altogether, may exist.", "warnings": "The optimiser's points go through the program's interface for dynamics, which can warn of a trajectory's energy whenever the search jumps to an unrelated structure. A real change of electronic state at a given structure shows against its single point, and is then listed as a doubt.", "states": "All of these are r²SCAN+rVV10's, unless a key names another method. An atom's number is its place in the cell, and a bonded neighbour is any atom within about 1.3 times the sum of the covalent radii, which at a saddle can be a mere contact. Energies count from the surface before the step, with any arriving gas far away. An imaginary wavenumber is from DFT's curvature along a direction that the optimiser's model gave, so its size is a lower limit. A slab's gap and edges are those of the whole thin slab at its k-points, surface states and underside included, so they aren't the material's own. Where a molecule has no bound empty level, its LUMO is a state of its box. The dipole is the whole cell's, and is positive where its positive end is on top. Lists of vibrations hold the other atoms still, and so can give a smaller imaginary one. Positions are those of the molecule and the atoms that hold it, with the vacuum along +z."}, "known_errors": ["This method's transition states missed our check against measurements: r²SCAN+rVV10 put 18 of 19, mostly of small molecules on silicon and metals, lower against the gas than experiments do, and was off by 0.38 eV on average (76% of their mean size, or 3.7 decades in a rate at 250 °C), and rev-vdW-DF2 by 0.30 eV (59%). A second check judged r²SCAN+rVV10's mean errors by pass marks that we fixed beforehand. Its measurements are mostly of small molecules, and its desorptions mostly of weakly bound ones, near 200 K. The 55 free-energy barriers to desorption from metals were 22% off, mostly too high, which passes, but is no better than guessing one value for all (rev-vdW-DF2 was 30% off, mostly too low, and misses). Without Au and Ag r²SCAN+rVV10's error is 32%, which would miss. The 31 on bare oxides and graphite were 18% off, which passes (rev-vdW-DF2 was 29% off, and misses). The 20 prefactors of desorption were 1.5 decades off, mostly too high, which only just passes, but is no better than guessing one value for all. The 16 free-energy barriers to a first reaction on metals were 26% off, mostly too low, which misses (rev-vdW-DF2 was 26% off, mostly too low, and misses). The 14 free-energy barriers to a layer's decomposition on metals were 51% off, mostly too high, which misses, and is no better than guessing one value for all (rev-vdW-DF2 was 50% off, and misses). The worst was four times too high, in a perfect layer that left its fragments no free site, and 3 more layers gave no value. The 10 chances that a precursor reacts at a collision were 4.2 decades off, too high in 8, which misses, and is no better than guessing one value for all (rev-vdW-DF2 was 4.0 decades off, too high in 8, and misses). About half of those references are our estimates from the dose that saturates a face, whereas the calculation is for its best site. The 12 chances that H₂ or CH₄ reacts at a collision with a metal were 1.6 decades off, too high in 12, which passes (rev-vdW-DF2 was 1.0 decades off, too high in 10, and passes). The 43 full layers' densities were 27% off, which misses. On metals the outcome was right for 42 of 43 molecules that react on heating, and 18 of 27 that leave whole, which misses. Another 5 of its slowest cases hadn't ended. No rate was checked for a precursor of Mo, Ru or Hf, on a native oxide, or for any precursor on a layer.", "In r²SCAN+rVV10, 39 bound states moved by 0.02 eV on average (1% of the binding), and by 0.2 eV at most. The tops of 34 fastest reactions moved by 0.11 eV (11% of the barrier): four were lower by 0.1 to 0.5 eV, and three were higher, the worst by 0.8 and 1.2 eV. Once a slower reaction's top fell by 0.5 eV, which made it the fastest. Both searches share their potentials and their rules for sites, so they can miss the same path.", "Outside the rates, energies are electronic ones, extrapolated to no smearing, with no zero-point, thermal or entropy terms and no spin–orbit coupling. They hold for this slab and coverage, and the slab's size wasn't varied for this case.", "The face is one ideal slab, without steps, defects or impurities other than any that its description names, and it carries one such molecule in each cell.", "These are calculated steps on ideal slabs, and no forecast of whether or where a film grows, even where the methods agree. A rule that we built on such steps called 22 of 50 published cases of selective deposition rightly (44%), where always saying “no selectivity” gets 25."], "doubts": ["This is one patch of 1.5 nm² of one glass, whose sites differ from each other and from other patches'. All of its W is W(VI), where a real native oxide has lower oxides and the metal beneath it, which can take or give electrons.", "The fragment is taken as given. By r²SCAN+rVV10 at 250 °C and 10 Pa it forms at 10^-0.5 s⁻¹ for each site. That first reaction has doubts of its own.", "Some of these results are doubtful; see the notes after them."], "binding": {"value": {"quantity": "adsorption energy, which is negative where it binds. With its sign turned it's the barrier to desorption, if none lies in the way of adsorption", "eV": {"r²SCAN+rVV10": -0.09, "HSE06-D3(BJ)": -0.2, "optB88-vdW": -0.11, "rev-vdW-DF2": -0.08, "ωB97M-V": -0.11, "r²SCAN+rVV10 in VASP": -0.09}, "agreement": "The slab's 5 methods with dispersion agree on the sign, and span 0.12 eV, about a value near zero."}, "held_by": "no bond or hydrogen bond, going by distances", "shortest_distances_Å": {"its H to the face's H": 2.0}, "states": {"the surface alone": {"bonded_neighbours_Å": {"H98": "O97 0.96"}, "bader_charges_e": {"H98": 0.61}, "gap_eV": {"r²SCAN+rVV10": 1.35, "HSE06-D3(BJ)": 2.0}, "band_edges_from_the_vacuum_eV": {"r²SCAN+rVV10": {"highest_filled": -5.98, "lowest_empty": -4.63}, "HSE06-D3(BJ)": {"highest_filled": -6.45, "lowest_empty": -4.45}}, "dipole_e_Å": 0.94}, "the free molecule": {"bonded_neighbours_Å": {"H124": "H125 0.74", "H125": "H124 0.74"}, "bader_charges_e": {"H124": 0.0, "H125": 0.0}, "homo_lumo_gap_eV": {"r²SCAN+rVV10": 10.91, "HSE06-D3(BJ)": 11.49}}, "the bound molecule": {"bonded_neighbours_Å": {"H98": "O97 0.96", "H124": "H125 0.75", "H125": "H124 0.75"}, "bader_charges_e": {"H98": 0.62, "H124": 0.03, "H125": -0.02, "sum over the atoms from the gas": 0.01}, "gap_eV": {"r²SCAN+rVV10": 1.36, "HSE06-D3(BJ)": 2.02}, "dipole_e_Å": 0.95}}, "vibrations": {"method": "r²SCAN+rVV10, harmonic, with imaginary wavenumbers written as negative", "moving_atoms": "H2", "zero_point_energy_less_the_reactants_eV": 0.08, "wavenumbers_per_cm": [4358, 460, 285, 251, 215, 111]}, "positions_Å": "O97 0.63 13.07 16.21; H98 1.21 12.40 16.59; H124 2.63 11.59 17.93; H125 2.00 11.73 18.30"}, "notes_on_the_binding": ["HSE06-D3(BJ)'s values are less sure, since the program warned of the surface alone and the bound molecule (dispersion reference change)."], "reactions": [{"sort": "transfer of its hydrogen to the fragment's acac", "equation": "Ru(acac)(CO)₂* + H₂ → RuH(CO)₂* + Hacac", "reacting_bonds": {"where_the_path's_search_began": "at the grafted Ru, with the molecule's hydrogen going straight to the acac", "bonds_to_form": ["H125–O112", "Ru105–H124"], "bonds_to_break": ["H124–H125"], "bonds_free_to_break_or_stay": ["Ru105–O108", "Ru105–O112"]}, "outcome": "One saddle was found on the path. The product has a lower form, which DFT relaxed from another start, and the way to it wasn't calculated.", "doubts": ["Some of these results are doubtful; see the notes after them."], "values": [{"quantity": "barrier, from the bound molecule to the highest saddle", "eV": {"r²SCAN+rVV10": 1.51, "HSE06-D3(BJ)": 1.41, "optB88-vdW": 1.59, "rev-vdW-DF2": 1.51, "ωB97M-V": 1.42, "r²SCAN+rVV10 in VASP": 1.51}, "agreement": "The slab's 5 methods with dispersion span 0.18 eV, or 12% of r²SCAN+rVV10's value."}, {"quantity": "energy of the highest saddle, from the reactants apart", "eV": {"r²SCAN+rVV10": 1.43, "HSE06-D3(BJ)": 1.21, "optB88-vdW": 1.48, "rev-vdW-DF2": 1.43, "ωB97M-V": 1.31, "r²SCAN+rVV10 in VASP": 1.42}, "agreement": "The slab's 5 methods with dispersion agree on the sign, and span 0.27 eV, or 19% of r²SCAN+rVV10's value."}, {"quantity": "reaction energy with all the products on the surface, from the reactants apart", "eV": {"r²SCAN+rVV10": 0.11, "HSE06-D3(BJ)": -0.21, "optB88-vdW": 0.19, "rev-vdW-DF2": 0.16, "ωB97M-V": -0.12, "r²SCAN+rVV10 in VASP": 0.11}, "agreement": "The slab's 5 methods with dispersion disagree on the sign, and span 0.40 eV, or 364% of r²SCAN+rVV10's value."}, {"quantity": "reaction energy with the by-product in the gas, from the reactants apart", "eV": {"r²SCAN+rVV10": 0.67, "HSE06-D3(BJ)": 0.51, "optB88-vdW": 0.84, "rev-vdW-DF2": 0.6, "ωB97M-V": 0.64, "r²SCAN+rVV10 in VASP": 0.67}, "agreement": "The slab's 5 methods with dispersion agree on the sign, and span 0.33 eV, or 49% of r²SCAN+rVV10's value."}, {"quantity": "the same, with the product in its settled form", "eV": {"r²SCAN+rVV10": 0.55, "HSE06-D3(BJ)": 0.53, "optB88-vdW": 0.68, "rev-vdW-DF2": 0.46, "ωB97M-V": 0.52, "r²SCAN+rVV10 in VASP": 0.55}, "agreement": "The slab's 5 methods with dispersion agree on the sign, and span 0.22 eV, or 40% of r²SCAN+rVV10's value."}, {"quantity": "desorption energy of the by-product, which includes the surface's relaxation afterwards, with no barrier searched for", "eV": {"r²SCAN+rVV10": 0.56, "HSE06-D3(BJ)": 0.73, "optB88-vdW": 0.65, "rev-vdW-DF2": 0.44, "ωB97M-V": 0.76, "r²SCAN+rVV10 in VASP": 0.56}, "agreement": "The slab's 5 methods with dispersion agree on the sign, and span 0.32 eV, or 57% of r²SCAN+rVV10's value."}], "notes": ["HSE06-D3(BJ)'s values are less sure, since the program warned of the surface before the step, the saddle, the path's end, the adsorbed complex, the surface after the step and the settled product (dispersion reference change)."], "states": [{"state": "the path's start", "is": "a minimum", "energy_eV": 0.1, "lengths_Å": {"H125–O112": 2.41, "Ru105–H124": 1.78, "H124–H125": 0.83, "Ru105–O108": 2.02, "Ru105–O112": 2.06}, "other_bonds_since_the_reactants": "Ru105–H125 formed, and O78–Ru105 parted"}, {"state": "the saddle", "is": "a saddle", "energy_eV": 1.43, "lengths_Å": {"H125–O112": 1.24, "Ru105–H124": 1.67, "H124–H125": 1.19, "Ru105–O108": 2.11, "Ru105–O112": 2.11}, "angles_deg": {"H124–H125–O112": 146, "Ru105–O112–H125": 58, "H125–H124–Ru105": 75, "O108–Ru105–H124": 166, "O112–Ru105–H124": 75}, "imaginary_wavenumber_per_cm": 1452, "bonded_neighbours_Å": {"Ru105": "H124 1.67, H125 1.79, C122 1.85, C120 1.86, O54 2.07, O108 2.11, O112 2.11", "O108": "C107 1.25, Ru105 2.11", "O112": "H125 1.24, C110 1.34, Ru105 2.11", "H124": "Ru105 1.67", "H125": "O112 1.24, Ru105 1.79"}, "bader_charges_e": {"Ru105": 1.21, "O108": -1.14, "O112": -1.17, "H124": -0.19, "H125": 0.46}, "gap_eV": {"r²SCAN+rVV10": 2.3, "HSE06-D3(BJ)": 3.19}, "dipole_e_Å": 1.17, "other_bonds_since_the_reactants": "O78–Ru105 parted"}, {"state": "the path's end", "is": "a minimum", "energy_eV": 0.11, "lengths_Å": {"H125–O112": 1.01, "Ru105–H124": 1.58, "H124–H125": 2.69, "Ru105–O108": 2.18, "Ru105–O112": 2.2}, "bonded_neighbours_Å": {"Ru105": "H124 1.58, C120 1.82, C122 1.83, O54 2.11, O108 2.18, O112 2.20", "O108": "C107 1.24, Ru105 2.18", "O112": "H125 1.01, C110 1.36, Ru105 2.20", "H124": "Ru105 1.58", "H125": "O112 1.01"}, "bader_charges_e": {"Ru105": 1.1, "O108": -1.19, "O112": -1.22, "H124": -0.11, "H125": 0.66}, "gap_eV": {"r²SCAN+rVV10": 1.67, "HSE06-D3(BJ)": 2.58}, "dipole_e_Å": 0.77, "other_bonds_since_the_reactants": "O78–Ru105 parted"}, {"state": "the surface after the step", "is": "a minimum", "lengths_Å": {"Ru105–H124": 1.55}, "bonded_neighbours_Å": {"Ru105": "H124 1.55, C122 1.85, C120 1.85, O78 2.03, O54 2.10", "H124": "Ru105 1.55"}, "bader_charges_e": {"Ru105": 1.08, "H124": -0.06}, "gap_eV": {"r²SCAN+rVV10": 1.88, "HSE06-D3(BJ)": 2.76}, "band_edges_from_the_vacuum_eV": {"r²SCAN+rVV10": {"highest_filled": -7.21, "lowest_empty": -5.33}, "HSE06-D3(BJ)": {"highest_filled": -7.87, "lowest_empty": -5.11}}, "dipole_e_Å": 0.38}, {"state": "the leaving gas", "is": "a molecule of C₅H₈O₂", "lengths_Å": {"H125–O112": 1.03}, "bonded_neighbours_Å": {"O108": "C107 1.25", "O112": "H125 1.03, C110 1.31", "H125": "O112 1.03"}, "bader_charges_e": {"O108": -1.2, "O112": -1.2, "H125": 0.64}, "homo_lumo_gap_eV": {"r²SCAN+rVV10": 4.08, "HSE06-D3(BJ)": 4.95}}, {"state": "the settled product", "bonded_neighbours_Å": {"Ru105": "H124 1.56, C122 1.84, C120 1.85, O78 2.04, O54 2.07, O4 2.39", "H124": "Ru105 1.56"}, "bader_charges_e": {"Ru105": 1.12, "H124": -0.08}, "gap_eV": {"r²SCAN+rVV10": 1.85, "HSE06-D3(BJ)": 2.72}, "dipole_e_Å": 0.4}], "vibrations_at_its_top": {"method": "r²SCAN+rVV10, harmonic, with imaginary wavenumbers written as negative", "moving_atoms": "C5H9O2", "zero_point_energy_less_the_reactants_eV": 0.08, "wavenumbers_per_cm": [3181, 3157, 3148, 3086, 3081, 3023, 3020, 1964, 1670, 1632, 1540, 1468, 1463, 1452, 1439, 1399, 1383, 1368, 1253, 1199, 1049, 1039, 1026, 1018, 968, 942, 906, 838, 769, 685, 676, 651, 568, 540, 436, 388, 291, 259, 218, 198, 182, 171, 153, 139, 100, 74, 55, -1452]}, "positions_Å": {"the saddle": "O54 2.87 6.65 16.24; Ru105 2.50 6.75 18.27; C106 -1.80 6.60 17.77; C107 -0.38 6.23 18.02; O108 0.47 7.15 17.88; C109 -0.13 4.87 18.44; C110 1.04 4.16 18.46; C111 1.11 2.73 18.83; O112 2.20 4.67 18.02; H113 -2.33 6.61 18.73; H114 -1.87 7.58 17.31; H115 -2.31 5.84 17.16; H116 -1.02 4.31 18.67; H117 1.54 2.17 18.00; H118 1.79 2.60 19.68; H119 0.14 2.32 19.07; C120 3.21 8.47 18.38; C122 2.20 6.79 20.10; H124 4.00 6.05 18.50; H125 3.25 5.14 18.50", "the surface after the step": "O54 2.57 6.72 16.10; O78 1.72 9.15 15.83; Ru105 0.95 7.69 17.02; C120 -0.31 8.76 17.84; C122 0.34 6.25 18.00; H124 1.85 7.99 18.24"}, "notes_on_the_results": {"doubts": ["Another proposed path, which might be lower, came to nothing in DFT. The path has a hump, at which no saddle was found."]}}], "rates": {"about": "Rates are by transition-state theory, from each named method's energies on r²SCAN+rVV10's structures, with a value for each temperature. The spread is the range of the methods' logarithms. rev-vdW-DF2 and optB88-vdW are close kin, so their agreement shows little. Gases are ideal, with their translation, rigid rotation, symmetry number and spin. Calculated vibrations are r²SCAN+rVV10's harmonic ones, of the whole molecule and of the surface's light atoms that it engages. A small imaginary one counts as real, and any under 50 cm⁻¹ is raised to that. Every site is taken to cover 0.2 nm², to match the calculated one, to ignore its neighbours and to trap each molecule that strikes it while it's empty. Desorption follows from that by detailed balance. “At once” marks a constant over kT/h, about 10¹³ s⁻¹, where this theory fails and no spread is given. A reaction's rate is how fast an unreacted site is converted for good, if that were its only reaction. A product can fall back until its by-product leaves, or until a further step uses it up, which is assumed to take a second. Only the time that a site spends unreacted is counted, so a rate can exceed that step's. The rate includes the wait for a molecule, so it can't exceed the collisions, and methods that all reach that limit may still differ on the barrier. Tunnelling, other conformers and a weakly bound molecule's free gliding are left out, so the spread isn't the whole error. These are single steps on an ideal face, and not rates of growth.", "celsius": [150, 250, 350, 450], "gas_pressure_Pa": 10, "log10_collisions_with_a_site_per_second": [5.3, 5.2, 5.2, 5.1], "the_whole_molecule": {"vibrations": "calculated", "entropy_of_adsorption_J_per_mol_K_at_250_C_and_1_bar": -87, "desorption": {"log10_rate_constant_per_second": {"r²SCAN+rVV10": ["at once", "at once", "at once", "at once"], "rev-vdW-DF2": ["at once", "at once", "at once", "at once"], "optB88-vdW": ["at once", "at once", "at once", "at once"], "HSE06-D3(BJ)": [12.3, 12.6, 12.7, 12.8], "ωB97M-V": ["at once", "at once", "at once", "at once"]}}, "log10_share_of_sites_taken_if_it_did_not_react": {"r²SCAN+rVV10": [-8.4, -8.4, -8.4, -8.4], "rev-vdW-DF2": [-8.5, -8.5, -8.5, -8.5], "optB88-vdW": [-8.1, -8.2, -8.3, -8.3], "HSE06-D3(BJ)": [-7.0, -7.3, -7.5, -7.6], "ωB97M-V": [-8.1, -8.2, -8.3, -8.3], "spread": [1.5, 1.2, 1.0, 0.9]}}, "reactions": [{"equation": "Ru(acac)(CO)₂* + H₂ → RuH(CO)₂* + Hacac", "vibrations": "calculated", "over_its_transition_state_from_the_bound_molecule": {"log10_prefactor_per_second_at_250_C": 10.7, "log10_rate_constant_per_second": {"r²SCAN+rVV10": [-6.6, -3.3, -1.0, 0.6], "rev-vdW-DF2": [-6.5, -3.2, -1.0, 0.6], "optB88-vdW": [-7.5, -4.0, -1.6, 0.1], "HSE06-D3(BJ)": [-5.4, -2.3, -0.2, 1.3], "ωB97M-V": [-5.5, -2.4, -0.3, 1.2], "spread": [2.1, 1.7, 1.4, 1.2]}}, "log10_reverse_rate_constant_per_second": {"r²SCAN+rVV10": [-1.0, 1.7, 3.6, 4.9], "rev-vdW-DF2": [-0.5, 2.1, 3.9, 5.2], "optB88-vdW": [-0.7, 1.9, 3.7, 5.0], "HSE06-D3(BJ)": [-2.3, 0.6, 2.6, 4.1], "ωB97M-V": [-2.4, 0.6, 2.6, 4.1], "spread": [1.9, 1.5, 1.3, 1.1]}, "desorption_of_its_by_product": {"log10_rate_constant_per_second": {"r²SCAN+rVV10": ["at once", "at once", "at once", "at once"], "rev-vdW-DF2": ["at once", "at once", "at once", "at once"], "optB88-vdW": [12.4, "at once", "at once", "at once"], "HSE06-D3(BJ)": [11.5, 12.9, "at once", "at once"], "ωB97M-V": [11.1, 12.6, "at once", "at once"]}}, "log10_chance_that_a_colliding_molecule_reacts_before_it_leaves": {"r²SCAN+rVV10": [-20.2, -16.9, -14.6, -13.0], "rev-vdW-DF2": [-20.3, -16.9, -14.7, -13.0], "optB88-vdW": [-20.9, -17.4, -15.1, -13.4], "HSE06-D3(BJ)": [-17.7, -14.8, -12.9, -11.5], "ωB97M-V": [-18.9, -15.8, -13.7, -12.2], "spread": [3.2, 2.6, 2.2, 1.9]}, "log10_rate_per_site_per_second": {"r²SCAN+rVV10": [-14.9, -11.7, -9.5, -7.8], "rev-vdW-DF2": [-15.0, -11.7, -9.5, -7.9], "optB88-vdW": [-15.6, -12.2, -9.9, -8.2], "HSE06-D3(BJ)": [-12.4, -9.6, -7.7, -6.4], "ωB97M-V": [-13.6, -10.6, -8.5, -7.1], "spread": [3.2, 2.6, 2.2, 1.8]}}]}, "notes_on_the_results": {"doubts": ["D3's coefficients for W switch near these structures, by a step of about 0.13 eV for each such atom, so HSE06-D3(BJ)'s values are less sure."]}, "run_times": ["r²SCAN+rVV10 relaxation in our DFT code, with the learned potential PET-MAD choosing the steps, 7 runs (110 to 125 atoms): 91 to 1,371 s each on 16 vCPUs (AMD EPYC, Intel Xeon).", "r²SCAN+rVV10 single point in our DFT code, with a search for lower electronic states, 9 runs (110 to 125 atoms): 129 to 714 s each on 16 vCPUs (AMD EPYC, Intel Xeon).", "r²SCAN+rVV10 relaxation of a molecule in our DFT code, with the learned potential PET-MAD choosing the steps, 2 runs (2 to 15 atoms): 13 to 128 s each on 8 vCPUs (AMD EPYC, Intel Xeon).", "r²SCAN+rVV10 single point of a molecule in our DFT code, with a search for lower electronic states, 2 runs (2 to 15 atoms): 18 to 36 s each on 8 vCPUs (AMD EPYC).", "search for the step's paths with the learned potential PET-MAD and D3(BJ) (125 atoms): 3,157 s on 16 vCPUs (AMD EPYC).", "first guesses at the step's saddles with the learned potential PET-MAD and D3(BJ) (125 atoms): 515 s on 16 vCPUs (AMD EPYC).", "searches for saddles and their ends with a learned potential, and not DFT, 3 runs (125 atoms): 22 to 358 s each on one shared H100.", "checks of the proposed structures with the learned potential PET-MAD and D3(BJ) (125 atoms): 761 s on 8 vCPUs (AMD EPYC).", "r²SCAN+rVV10 search for saddles and their ends in our DFT code, with the learned potential PET-MAD choosing the steps (125 atoms): 7,171 s on 32 vCPUs (Intel Xeon).", "anneals by molecular dynamics, and relaxations with a learned potential, and not DFT (110 atoms): 75 s on one shared H100.", "rev-vdW-DF2 single point of a molecule in our DFT code, with a search for lower electronic states, 2 runs (2 to 15 atoms): 10 to 28 s each on 8 vCPUs (AMD EPYC).", "optB88-vdW single point of a molecule in our DFT code, with a search for lower electronic states, 2 runs (2 to 15 atoms): 10 to 33 s each on 8 vCPUs (AMD EPYC).", "HSE06-D3(BJ) single point of a molecule in our DFT code, with a search for lower electronic states, 2 runs (2 to 15 atoms): 9 to 41 s each on 8 vCPUs (AMD EPYC).", "ωB97M-V single point of a molecule in our DFT code, with a search for lower electronic states, 2 runs (2 to 15 atoms): 25 to 102 s each on 8 vCPUs (AMD EPYC).", "rev-vdW-DF2 single point in our DFT code, with a search for lower electronic states, 2 runs (110 to 123 atoms): 48 to 204 s each on 16 vCPUs (AMD EPYC, Intel Xeon).", "optB88-vdW single point in our DFT code, with a search for lower electronic states, 2 runs (110 to 123 atoms): 55 to 88 s each on 16 vCPUs (AMD EPYC, Intel Xeon).", "HSE06-D3(BJ) single point in our DFT code, with a search for lower electronic states, 2 runs (110 to 123 atoms): 459 to 473 s each on 16 vCPUs (AMD EPYC, Intel Xeon).", "ωB97M-V single point in our DFT code, with a search for lower electronic states, 2 runs (110 to 123 atoms): 2,404 to 3,633 s each on 16 vCPUs (AMD EPYC, Intel Xeon).", "rev-vdW-DF2 single points on 4 structures in our DFT code, with a search for lower electronic states (125 atoms): 490 s on 16 vCPUs (Intel Xeon).", "optB88-vdW single points on 4 structures in our DFT code, with a search for lower electronic states (125 atoms): 243 s on 16 vCPUs (AMD EPYC).", "HSE06-D3(BJ) single points on 4 structures in our DFT code, with a search for lower electronic states (125 atoms): 2,264 s on 16 vCPUs (AMD EPYC).", "a run of our DFT code that needed more memory (125 atoms): 19,063 s on 16 vCPUs (Intel Xeon).", "ωB97M-V single points on 4 structures in our DFT code, with a search for lower electronic states (125 atoms): 4,466 s on 32 vCPUs (AMD EPYC).", "r²SCAN+rVV10 force constants by finite differences in our DFT code, 9 runs (110 to 125 atoms): 149 to 2,360 s each on 16 vCPUs (AMD EPYC, Intel Xeon).", "r²SCAN+rVV10 force constants by finite differences in our DFT code, 2 runs (2 to 15 atoms): 25 to 1,477 s each on 8 vCPUs (AMD EPYC, Intel Xeon)."]}